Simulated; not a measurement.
{"formula": "MnTeO3", "space_group": "Pnma", "property": "electronic permittivity and Born charges", "method": {"name": "HSE06 perturbation theory, with the ions held, on the structure from r²SCAN+U (U = 1.7 eV on Mn), in its magnetic order", "program": "dft", "known_error": "In our tests of HSE06 on 15 magnetic insulators, beside four in which it gave no value or didn't finish, the electronic permittivity was typically 6% from the measured one, and no crystal's mean error was much over 10%, except in two compounds of Eu, whose values were 20 and 51% too high."}, "notes": ["The indices and the reflectance, at normal incidence, hold well below the gap and above the vibrations, and the polarisability is by Clausius and Mossotti's relation. A single permittivity is a mean over directions, and the single index and the reflectance follow from the mean electronic permittivity. The principal indices are listed lowest first, and the birefringence is their spread.", "Tensors have x along a and y in the plane of a and b, and a Born tensor is that of the atom at its site's listed position, with a row for each direction of the field. An element's sites are numbered in the structure's order.", "The structure's stability wasn't tested in HSE06.", "The values leave out spin–orbit coupling.", "The remaining notes are on the crystal's structure and ground state.", "In our tests on oxides of divalent Mn or Ni, the gap in r²SCAN with a U was mostly too narrow, by up to 1.8 eV.", "r²SCAN+U can choose the wrong magnetic order, or give one to a crystal that really has none."], "caution": "Some of these results are doubtful; see the notes after them.", "values": {"electronic_permittivity": 4.48, "refractive_index": 2.12, "principal_refractive_indices": [2.04, 2.133, 2.176], "birefringence": 0.137, "reflectance_below_the_gap": 0.128, "electronic_polarisability_Å3_per_formula_unit": 8.43, "electronic_permittivity_tensor": [[4.16, 0, 0], [0, 4.74, 0], [0, 0, 4.55]], "born_charges_e": [{"site": "Mn", "mean": 2.63, "tensor": [[2.69, -0.06, 0.2], [0.14, 2.46, 0.19], [-0.17, -0.45, 2.73]]}, {"site": "Te", "mean": 3.85, "tensor": [[3.19, 0, 0.28], [0, 4.56, 0], [0.5, 0, 3.79]]}, {"site": "O1", "mean": -2.1, "tensor": [[-1.51, 0, -0.17], [0, -1.77, 0], [-0.56, 0, -3.02]]}, {"site": "O2", "mean": -2.19, "tensor": [[-2.19, 0.19, -0.12], [0.75, -2.62, 0.18], [-0.43, 0.34, -1.75]]}]}, "structure": {"cell": {"a": 6.166, "b": 7.805, "c": 5.461}, "sites": [["Mn", "4a", 0, 0, 0], ["Te", "4c", 0.0051, 0.25, 0.4862], ["O", "4c", 0.4387, 0.25, 0.6748], ["O", "8d", 0.1793, 0.5711, 0.634]], "relaxed_in": "r²SCAN+U (U = 1.7 eV on Mn)", "starting_structure": "a calculated one from the Materials Cloud three-dimensional crystals database, as copied in the data set Massive Atomic Diversity"}, "ground_state": {"method": "r²SCAN+U", "program": "dft", "energy_above_hull_meV_per_atom": 38, "magnetic_order": "antiferromagnetic"}, "notes_on_the_results": {"notes": ["The field's k-mesh was a little too coarse. So HSE06's response is corrected by half of the change that PBEsol+U shows from that mesh to a converged one, since HSE06's electronic permittivity changed by about that share in our tests. Uncorrected, the mean electronic permittivity is 4.43.", "The remaining notes are on the crystal's structure and ground state.", "Learned potentials relaxed some other structures of this formula and put them higher, and DFT didn't calculate them, so one may still be lower."]}, "run_times": {"this_property": ["HSE06 single point (20 atoms, 12 k-points, spin-polarised): 27 s on 16 vCPUs (AMD EPYC).", "HSE06 DFPT permittivity and Born charges with their ground state (20 atoms, 12 k-points, spin-polarised): 21 min on 16 vCPUs (AMD EPYC).", "PBEsol+U single point (20 atoms, 36 k-points, spin-polarised): 7 s on 4 vCPUs (AMD EPYC 9R45).", "PBEsol+U single point (20 atoms, 144 k-points, spin-polarised): 14 s on 16 vCPUs (AMD EPYC).", "PBEsol+U single point with band energies, 3 runs (20 atoms, 144 k-points, spin-polarised): from 18 s (bands at 45 k-points) to 26 s (bands at 97 k-points) on 16 vCPUs (AMD EPYC), summing to 64 s.", "PBEsol+U DFPT permittivity and Born charges with their ground state, 2 runs (20 atoms, spin-polarised): 56 s (12 k-points) and 3.3 min (36 k-points, 144-point k-mesh for the field's response in a reduced basis) on 16 vCPUs (AMD EPYC).", "Together these used 7.1 vCPU-hours."]}}